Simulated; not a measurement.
{"film": "amorphous In–Zn oxide (In:Zn = 1:2)", "defect": "one added H", "method": "Plane-wave PAW DFT in VASP 6.6.1, with the potentials In_d, Ga_d_GW, Zn, O and H, at 450 eV, in a periodic amorphous cell of about 72 metal atoms, made self-consistent at the one k-point (¼, ¼, ¼). Each run begins with a rough one in PBEsol, which in a charged cell gives a BRMIX warning, as it starts from neutral atoms. Every run is a single point at a structure that r²SCAN relaxed in our DFT code, in a cell that a learned potential had quenched. A defect's structure is a minimum from a search about one site. It needn't be the lowest there, nor its charge the stable one. The cell has one defect for about 100 O, and a uniform background cancels any charge. Its O are matched to the perfect film's by the least movement, which also names any vacant site, and a distance from the defect is from the nearest of that site and its H. r²SCAN and LAK are meta-GGAs, and HSE06 is a screened hybrid. A quadrupole coupling, as NMR sees it, is C_Q = eQV_zz/h, where V_zz is the largest principal value in size of the electric field gradient at the nucleus, with the atoms at rest and no spin. η is that tensor's asymmetry, from 0 to 1, and near 1 the sign of C_Q means little. Q is 2.85783 for ²H, −25.58 for ¹⁷O, 772 for ¹¹⁵In, 107 for ⁷¹Ga and 122 for ⁶⁷Zn, in mb (Pyykkö, Mol. Phys. 116, 1328, 2018), the last good to 8%. The cores are frozen, so their polarisation is left out. The atoms described are any H, any hydroxyl's O, the nearest metal to any H on metal and, where electrons are trapped, the nearby metal or pair of metals whose spheres gain most s electrons in r²SCAN. Beside an H, those must also match the metals that hold the electrons in our DFT code. If that leaves no O or no metal, the most changed one is added, which is that within 4 Å whose 1s level the defect moves most, up or down. In, Ga and Zn count as bonded to O within 2.65, 2.35 and 2.5 Å, and to H within 2.45, 2.2 and 2.25, and H to O within 1.3.", "film's_making": "The film is modelled by 7 cubic, periodic and stoichiometric cells of 156 atoms, with no surface and no hydrogen of their own. A learned potential cooled each from a melt, at 10 K/ps from 1,900 to 700 K, at no pressure. 1 more of this film's cells was dropped for beginning to crystallise. r²SCAN relaxed the cells to zero pressure, though a cube keeps a shear stress of about 1 GPa, and aged them: it put a vacancy (neutral, and +2) or a proton at each O, or a hydride beside each metal atom, relaxed, undid that and relaxed again, and kept any form that was over 0.04 eV lower with no O–O or metal–metal bond. A wider search can still find lower ones. A sputtered or ALD film isn't made so, and its structure may differ.", "known_errors": "Against PySCF's r²SCAN with all electrons in 11 small molecules, the gradients at In, Ga and Zn were on average 10 to 12% too small with the usual potentials, and 2 to 4% with semicore ones, which free the next s and p shells. With either they were about 4% too small at O, and 3% too large at H. In four cells of amorphous InGaZnO₄, semicore potentials raised In's by 10%, Ga's by 9% and Zn's by 4%. No value here is corrected for that. In five defects' cells with the usual potentials, a cutoff of 600 eV or four k-points moved an element's in r²SCAN by under 1% on average. No larger cell was tried, and no second code has repeated a film.", "lab_check": "Against seven measured couplings of Zn, Ga and O in crystalline oxides and hydroxides, r²SCAN's median miss was 20%, which misses our bar of 15%, LAK's 20% and HSE06's 18%. r²SCAN's were 20 to 26% too small at three Ga, 43% at the one Zn, and up to 17% too large at three O. With semicore potentials, which we tried afterwards, its median miss was 18%. We found none at In or H, or in a film.", "series": "Quadrupole couplings: added H atoms in amorphous In–Zn oxide (In:Zn = 1:2)", "cell": {"name": "cell 3, site 80", "atoms_with_no_defect": "In24 Zn48 O84", "side_Å": 12.44, "film's_density_g/cm³": 6.17}, "charge": "+1", "hydrogen_is": "a hydroxyl", "atoms_within_4_Å_of_the_defect_or_described_below,_by_their_numbers_in_this_cell,_xyz_in_Å": "H 156: 0.00 0.00 0.00; O 105: 0.07 -0.94 0.28; O 148: -0.34 1.44 -0.92; Zn 50: 2.06 -1.08 0.21; Zn 34: 0.50 0.36 -2.33; In 4: -2.41 0.26 -0.38; O 79: 0.19 1.45 2.05; Zn 33: -0.41 -0.85 2.35; Zn 71: -0.45 -2.23 -1.20; In 10: 1.27 2.38 0.31; O 121: 2.14 -0.67 -1.70; O 146: 2.60 0.71 0.84; O 112: -2.35 -0.62 1.64; O 114: -2.33 -2.03 -0.84; O 88: -0.29 -1.33 -3.05; O 126: -2.82 1.90 0.93; O 72: 1.46 -1.22 3.05; In 14: 2.00 0.78 2.93; O 140: -2.56 0.84 -2.50; O 130: -0.62 -2.95 2.25; Zn 48: -1.00 3.36 -1.38; O 87: 2.46 -2.92 0.75; In 8: -2.60 -2.71 1.23", "nuclei": [{"nucleus": "²H of atom 156", "is": "a hydroxyl's H", "neighbours_(and_how_many_O_each_metal_has)": "nearest O at 0.986 and 1.74 Å; its O has Zn at 1.99 Å (4 O), Zn at 2.03 Å (4 O), Zn at 2.12 Å (6 O)", "C_Q_MHz": {"r²SCAN": 0.223, "LAK": 0.221, "HSE06": 0.224}, "η": {"r²SCAN": 0.05, "LAK": 0.05, "HSE06": 0.05}}, {"nucleus": "¹⁷O of atom 105", "is": "a hydroxyl's O", "neighbours_(and_how_many_O_each_metal_has)": "Zn at 1.99 Å (4 O), Zn at 2.03 Å (4 O), Zn at 2.12 Å (6 O); H at 0.986 Å", "from_the_defect_Å": 0.99, "in_the_perfect_film": "Zn at 1.95 Å (4 O), Zn at 1.96 Å (4 O), Zn at 2.01 Å (4 O), In at 2.28 Å (7 O)", "moved_from_there_Å": 0.28, "in_the_perfect_film_in_r²SCAN": {"C_Q_MHz": 3.51, "η": 0.51}, "C_Q_MHz": {"r²SCAN": -5.05, "LAK": -5.45, "HSE06": -5.05}, "η": {"r²SCAN": 0.42, "LAK": 0.38, "HSE06": 0.41}}, {"nucleus": "⁶⁷Zn of atom 71", "is": "the most changed metal within 4 Å", "neighbours": "O at 1.88, 1.92, 2.03 and 2.06 Å; nearest metal Zn at 2.82 Å", "from_the_defect_Å": 2.57, "in_the_perfect_film": "O at 1.88, 1.94, 1.95 and 2.11 Å; nearest metal Zn at 2.83 Å", "moved_from_there_Å": 0.11, "in_the_perfect_film_in_r²SCAN": {"C_Q_MHz": -26.3, "η": 0.87}, "C_Q_MHz": {"r²SCAN": -28.0, "LAK": -28.2, "HSE06": -29.2}, "η": {"r²SCAN": 0.28, "LAK": 0.28, "HSE06": 0.26}}], "other_atoms_within_4_Å": {"columns": "the atom (and its neighbours), its distance from the defect in Å, C_Q in MHz in the perfect film in r²SCAN, the same here in r²SCAN, LAK and HSE06, and η here in r²SCAN", "rows": ["O 148 (In2Zn2) 1.74 2.55 2.16 2.06 2.27 0.23", "Zn 50 (4 O) 2.34 -6.0 -12.9 -13.3 -13.6 0.72", "Zn 34 (4 O) 2.41 14.8 16.2 16.5 16.6 0.36", "In 4 (6 O, was 7 O) 2.45 118 -141 -140 -148 0.87", "O 79 (In2Zn2, was In3Zn) 2.52 1.05 -1.08 -1.07 -1.01 0.67", "Zn 33 (6 O, was 4 O) 2.53 -18.4 -16.2 -16.7 -16.7 0.47", "In 10 (6 O) 2.72 113 -92 -91 -96 0.27", "O 121 (InZn3) 2.81 -1.58 -1.46 -1.36 -1.61 0.56", "O 146 (In3Zn) 2.82 -1.85 -1.99 -1.91 -2.09 0.69", "O 112 (In3Zn) 2.93 -2.61 2.26 2.06 2.44 0.90", "O 114 (In2Zn2) 3.20 1.34 -1.79 -1.74 -1.85 0.50", "O 88 (Zn5) 3.34 2.53 2.44 2.34 2.51 0.72", "O 126 (In4) 3.52 1.15 1.47 1.44 1.49 0.71", "O 72 (In2Zn2) 3.60 3.35 2.50 2.30 2.67 0.85", "In 14 (5 O) 3.64 120 115 114 121 0.34", "O 140 (In2Zn2) 3.68 2.74 2.92 2.76 3.09 0.65", "O 130 (In3Zn) 3.76 2.61 2.77 2.64 2.94 0.62", "Zn 48 (4 O) 3.77 35.2 31.7 32.4 31.9 0.41", "O 87 (InZn3) 3.89 -2.84 -3.09 -3.00 -3.25 0.64", "In 8 (6 O) 3.95 214 218 216 231 0.61"]}, "run_times": ["r²SCAN ground state, with core levels and field gradients, in VASP, 2 runs (156 to 157 atoms): 540 to 632 s each on 16 vCPUs (AMD EPYC).", "LAK ground state, with core levels and field gradients, in VASP (157 atoms): 760 s on 16 vCPUs (AMD EPYC).", "HSE06 ground state, with core levels and field gradients, in VASP (157 atoms): 2,063 s on 16 vCPUs (Intel Xeon)."]}